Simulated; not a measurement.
{"material": "amorphous SiO₂/largely crystalline HfO₂ with an oxide layer of 50% Eu and 50% Lu, at 10.9×10¹⁴ cations/cm²", "family": "thinner and thicker dipole layers between amorphous silica and largely crystalline hafnia", "design": {"dopant": "Eu", "codopant": "Lu", "share": 50, "cations": 12}, "added_cations_1e14_per_cm2": {"Eu": 5.44, "Lu": 5.44}, "method": "Learned potentials made this structure. NEP89 quenched the two films, and PET-MAD relaxed them, and then, with every mass set to 25 u, melted the middle of the stack at 5000 K, held it at 3200 K for 4.5 ps, cooled it to 1400 K in 9 ps and then to 100 K, and relaxed it. r²SCAN in VASP at 420 eV (PAW, Γ point, dipole correction) then relaxed it for up to 12 steps, towards 0.12 eV/Å. Atoms tagged 0 stayed where the potentials put them, and those tagged 2 moved as one body. A threshold shift is the vacuum step of a blank, which is the same stack with a layer of HfO₂, less this stack's. The learned potential is poor for open 4f shells, so it melted Y in place of Eu, and only the DFT relaxation tells the two apart. There Eu is trivalent, with its 4f electrons held in the core, so their levels are left out of the gap. Our DFT code has no PAW file of Eu, Gd or Yb with 4f in the core, so VASP calculated these cells. The undoped ones are our DFT code's. The blank's layer has as many cations as this one. What HSE06 adds to the blank is taken from a blank with eight. No cell was tested for whether bonds still join the silica to the hafnia.", "check_against_measurements": "At this dose the method failed its check. With La, Al and Y, mean shifts from the blank were 0.37 V off, where predicting no shift gives 0.29, though the three came out in the measured order. From the stack with no layer, which wasn't the check's zero, they were 0.20 V off. The measured values were interpolated or scaled from other doses, and the other elements and quantities are unchecked at this one. No measured shift was compared for Eu. No measured shift was compared for Lu.", "limits": "There is no silicon channel, gate metal or fixed charge, and the layer was put at the interface by hand. The potentials have no explicit long-range electrostatics. PET-MAD's energies favour large dipoles more than r²SCAN's do, so it probably exaggerates differences between layers. The slab's free faces can set its gap. The melt's height is fixed by an assumed volume for each oxide, which the added thickness mostly repeats.", "note": "This is one small glass. Its step scatters from glass to glass by 0.6 to 1.2 V, depending on the layer, so only the mean of many is a prediction. A state's shares are of its weight inside VASP's PAW spheres, and another division would give other shares.", "zero_of_the_shifts": "The blank only adds HfO₂ to HfO₂, which should shift nothing, yet its vacuum step lies 0.41 ± 0.05 V from that of the stack with no layer, for an unknown cause. So the zero of these shifts is unsure by about that much, and those from the blank were mostly more negative than the measured ones.", "threshold_shift_of_all_cells_V": {"mean": -0.545, "standard_error": 0.083, "cells": 128, "mean_from_the_stack_with_no_layer": -0.135}, "r2SCAN": {"vacuum_step_hafnia_less_silica_eV": -0.634, "slab_gap_eV": 4.201, "highest_filled_state_shares": {"O": 0.88, "Si": 0.0, "Hf": 0.01, "Eu": 0.1, "Lu": 0.02}, "lowest_empty_state_shares": {"O": 0.14, "Si": 0.0, "Hf": 0.8, "Eu": 0.03, "Lu": 0.03}, "threshold_shift_V": -0.423, "largest_force_left_eV_per_angstrom": 0.244, "dopants": {"Eu": {"effective_coordination_number": 5.68, "oxygen_bond_angstrom": 2.334, "share_of_its_oxygens_on_Si": 0.56, "share_of_its_oxygens_on_Hf": 0.5}, "Lu": {"effective_coordination_number": 5.02, "oxygen_bond_angstrom": 2.171, "share_of_its_oxygens_on_Si": 0.38, "share_of_its_oxygens_on_Hf": 0.54}}, "Si_O_Si_bridges": 38, "oxygens_on_one_Si": 19, "O_O_bonds": 0}, "structure_from_the_learned_potentials": {"cell_angstrom": [10.5, 10.5, 30.0], "elements": "O Si O O Si O O O Si O O O Si Si O O Si O O Si Si Si O O O O O O O Si Si O O Si O Si Si O Si O O O O O O O Si O O Si O Si O Si O Si O O O Si O O O Si O O Si Si O O O O O O Hf O O Hf O Hf O Hf O O Hf O O O O O O Hf O O Hf Hf O O Hf O Hf O O O O O O Hf Hf Hf O Hf O Hf Hf O Hf O O O O Hf O O O Hf Hf O O Hf O O O Hf O O Hf O O O Hf O O O O Eu O O O Lu Eu Eu O Lu O O O Eu O O O Eu Lu Lu O O Lu O O Eu Lu O O O", "tags": "111010011110011110000000011011011100110100001000111110100110100100001011222122221211212122112121111122112111112221121122112212211222121112221221111111111111111111111111111111", "positions_angstrom": [[10.284, 5.979, 12.502], [2.928, 0.802, 15.379], [5.978, 6.152, 8.916], [5.727, 4.44, 7.111], [3.989, 7.482, 11.698], [9.86, 3.636, 5.711], [4.069, 10.345, 7.45], [7.883, 7.879, 10.466], [7.171, 1.832, 15.117], [6.958, 3.82, 9.56], [4.122, 8.806, 12.625], [3.89, 1.062, 5.107], [5.192, 7.603, 5.895], [5.912, 2.561, 10.251], [1.024, 5.359, 10.234], [3.148, 5.88, 8.902], [1.596, 6.354, 9.091], [2.062, 2.992, 5.46], [9.553, 6.292, 5.869], [6.739, 4.906, 8.268], [4.602, 10.347, 5.904], [10.162, 10.208, 6.337], [0.714, 2.523, 7.647], [4.682, 3.587, 5.023], [3.867, 2.398, 7.366], [5.944, 9.129, 16.791], [1.409, 0.425, 14.973], [0.279, 1.008, 5.54], [8.993, 2.348, 9.126], [8.531, 8.656, 9.216], [3.622, 2.554, 5.746], [1.24, 7.85, 9.631], [7.186, 1.977, 11.072], [4.491, 6.229, 14.159], [6.201, 0.14, 6.072], [4.479, 6.776, 8.739], [0.558, 8.925, 10.645], [1.804, 9.881, 11.031], [4.22, 1.172, 8.392], [3.196, 1.056, 9.594], [7.399, 4.626, 5.135], [4.439, 8.884, 5.197], [8.222, 4.952, 7.582], [5.248, 6.187, 5.101], [5.651, 1.532, 9.034], [1.017, 6.368, 7.577], [5.783, 4.693, 5.518], [9.318, 7.638, 8.205], [4.44, 2.986, 18.418], [1.233, 5.656, 11.845], [0.101, 8.521, 12.153], [2.053, 0.969, 10.726], [3.55, 2.122, 14.74], [8.778, 4.847, 6.036], [3.696, 9.82, 15.273], [7.301, 9.563, 6.575], [8.658, 9.953, 5.796], [1.701, 4.4, 12.717], [2.388, 6.928, 11.866], [10.303, 7.266, 6.961], [4.735, 3.216, 11.021], [10.142, 0.188, 7.891], [4.367, 7.405, 7.266], [8.344, 2.956, 10.47], [7.586, 9.566, 8.177], [0.325, 8.695, 6.307], [10.347, 1.604, 8.658], [0.586, 2.57, 6.032], [9.105, 3.699, 11.602], [6.732, 8.081, 6.172], [0.696, 7.961, 15.036], [4.384, 7.686, 10.127], [8.79, 9.433, 22.962], [5.291, 6.71, 23.162], [1.791, 8.184, 24.548], [5.029, 5.722, 19.147], [3.532, 1.788, 24.971], [0.037, 0.348, 23.441], [5.284, 4.18, 22.965], [0.037, 5.596, 23.448], [9.176, 4.76, 18.786], [5.293, 8.183, 24.552], [8.433, 0.951, 15.542], [7.759, 7.083, 17.132], [7.038, 0.346, 23.449], [3.784, 5.668, 21.334], [7.036, 1.786, 24.976], [0.812, 2.003, 18.123], [0.041, 9.479, 24.915], [1.788, 6.709, 23.16], [3.69, 7.601, 17.352], [5.664, 6.84, 17.335], [1.787, 1.46, 23.156], [2.415, 9.807, 18.893], [8.785, 2.932, 24.552], [7.746, 9.074, 18.029], [4.098, 8.492, 20.772], [9.063, 2.227, 20.526], [6.266, 1.906, 18.592], [2.788, 3.506, 20.358], [1.785, 2.932, 24.549], [7.044, 9.479, 24.925], [0.309, 10.457, 21.167], [9.998, 3.381, 15.86], [3.54, 7.04, 24.971], [9.347, 9.282, 16.843], [5.276, 1.92, 20.527], [5.142, 10.325, 20.829], [3.968, 9.587, 17.44], [4.799, 3.904, 20.304], [0.037, 1.785, 24.972], [3.538, 5.597, 23.446], [8.79, 6.71, 23.161], [1.991, 9.204, 20.797], [8.546, 4.103, 20.612], [8.787, 1.463, 23.159], [1.814, 5.266, 20.78], [3.192, 1.006, 16.991], [3.543, 9.482, 24.923], [0.042, 7.037, 24.976], [7.852, 0.532, 18.691], [8.92, 0.216, 20.533], [5.296, 9.43, 22.966], [5.288, 1.459, 23.162], [6.941, 5.591, 21.276], [8.792, 8.183, 24.549], [7.038, 5.595, 23.45], [6.849, 3.573, 19.493], [5.907, 4.989, 16.762], [3.538, 0.346, 23.446], [7.028, 4.228, 24.926], [1.794, 9.431, 22.962], [10.435, 6.448, 17.039], [5.285, 2.934, 24.551], [6.298, 8.001, 19.203], [1.279, 7.414, 20.505], [5.422, 6.917, 20.665], [8.779, 4.182, 22.968], [7.042, 7.036, 24.977], [1.785, 4.181, 22.966], [9.329, 7.617, 15.615], [0.03, 4.228, 24.922], [3.534, 4.231, 24.923], [8.818, 5.792, 14.739], [3.286, 0.394, 21.308], [3.536, 3.253, 12.822], [2.403, 1.598, 12.117], [4.478, 4.638, 14.381], [2.42, 4.565, 16.505], [4.306, 3.578, 16.279], [5.903, 9.257, 14.437], [10.285, 0.92, 16.422], [9.718, 9.533, 9.973], [0.615, 4.025, 17.546], [5.059, 0.128, 18.817], [8.047, 8.402, 14.111], [7.657, 3.283, 14.53], [8.033, 4.629, 16.442], [6.15, 0.892, 14.307], [7.085, 0.038, 21.341], [9.026, 8.777, 19.58], [2.67, 1.61, 19.165], [9.625, 4.113, 13.696], [2.014, 6.627, 16.336], [1.438, 5.477, 18.917], [6.417, 2.304, 16.591], [8.769, 7.471, 12.35], [4.874, 6.373, 12.532], [5.507, 7.067, 15.12], [1.991, 8.835, 13.562], [10.109, 6.758, 19.175], [3.029, 6.902, 14.46], [0.683, 1.484, 10.029], [10.307, 5.284, 21.193]]}, "structure_after_r2SCAN": {"cell_angstrom": [10.5, 10.5, 30.0], "elements": "O Si O O Si O O O Si O O O Si Si O O Si O O Si Si Si O O O O O O O Si Si O O Si O Si Si O Si O O O O O O O Si O O Si O Si O Si O Si O O O Si O O O Si O O Si Si O O O O O O Hf O O Hf O Hf O Hf O O Hf O O O O O O Hf O O Hf Hf O O Hf O Hf O O O O O O Hf Hf Hf O Hf O Hf Hf O Hf O O O O Hf O O O Hf Hf O O Hf O O O Hf O O Hf O O O Hf O O O O Eu O O O Lu Eu Eu O Lu O O O Eu O O O Eu Lu Lu O O Lu O O Eu Lu O O O", "tags": "111010011110011110000000011011011100110100001000111110100110100100001011222122221211212122112121111122112111112221121122112212211222121112221221111111111111111111111111111111", "positions_angstrom": [[10.299, 5.959, 12.453], [2.881, 0.849, 15.236], [5.972, 6.138, 8.928], [5.727, 4.44, 7.111], [3.971, 7.51, 11.617], [9.86, 3.636, 5.711], [4.069, 10.345, 7.45], [7.866, 7.843, 10.439], [7.101, 1.924, 14.8], [6.98, 3.807, 9.526], [4.134, 8.84, 12.519], [3.89, 1.062, 5.107], [5.192, 7.603, 5.895], [5.932, 2.538, 10.168], [0.991, 5.356, 10.184], [3.151, 5.879, 8.911], [1.598, 6.362, 9.078], [2.062, 2.992, 5.46], [9.553, 6.292, 5.869], [6.739, 4.906, 8.268], [4.602, 10.347, 5.904], [10.162, 10.208, 6.337], [0.714, 2.523, 7.647], [4.682, 3.587, 5.023], [3.867, 2.398, 7.366], [5.935, 9.159, 16.616], [1.377, 0.451, 14.789], [0.279, 1.008, 5.54], [8.979, 2.325, 9.09], [8.51, 8.646, 9.207], [3.622, 2.554, 5.746], [1.215, 7.865, 9.58], [7.182, 1.966, 11.029], [4.491, 6.265, 14.044], [6.201, 0.14, 6.072], [4.479, 6.776, 8.739], [0.503, 8.906, 10.6], [1.747, 9.859, 11.004], [4.22, 1.172, 8.392], [3.196, 1.017, 9.588], [7.399, 4.626, 5.135], [4.439, 8.884, 5.197], [8.222, 4.952, 7.582], [5.248, 6.187, 5.101], [5.685, 1.483, 8.976], [1.017, 6.368, 7.577], [5.783, 4.693, 5.518], [9.318, 7.638, 8.205], [4.484, 3.005, 18.196], [1.24, 5.656, 11.786], [0.031, 8.47, 12.082], [2.048, 0.936, 10.712], [3.492, 2.192, 14.66], [8.778, 4.847, 6.036], [3.677, 9.883, 15.106], [7.301, 9.563, 6.575], [8.658, 9.953, 5.796], [1.738, 4.389, 12.61], [2.381, 6.931, 11.762], [10.303, 7.266, 6.961], [4.708, 3.232, 10.812], [10.142, 0.188, 7.891], [4.367, 7.405, 7.266], [8.337, 2.952, 10.424], [7.586, 9.566, 8.177], [0.325, 8.695, 6.307], [10.347, 1.604, 8.658], [0.586, 2.57, 6.032], [9.127, 3.697, 11.528], [6.732, 8.081, 6.172], [0.676, 7.968, 14.929], [4.38, 7.747, 10.06], [8.866, 9.36, 22.671], [5.367, 6.638, 22.87], [1.868, 8.112, 24.256], [5.118, 5.781, 18.952], [3.609, 1.716, 24.68], [0.114, 0.275, 23.15], [5.36, 4.108, 22.673], [0.114, 5.524, 23.157], [9.224, 4.762, 18.561], [5.369, 8.111, 24.26], [8.338, 0.952, 15.101], [7.728, 7.098, 17.002], [7.115, 0.274, 23.157], [3.847, 5.677, 21.08], [7.113, 1.713, 24.685], [0.759, 2.077, 17.913], [0.117, 9.407, 24.623], [1.865, 6.637, 22.868], [3.69, 7.63, 17.162], [5.637, 6.9, 17.148], [1.864, 1.388, 22.864], [2.42, 9.762, 18.652], [8.861, 2.86, 24.261], [7.73, 9.088, 17.848], [4.091, 8.469, 20.542], [9.099, 2.213, 20.259], [6.285, 1.915, 18.323], [2.891, 3.552, 20.145], [1.861, 2.86, 24.257], [7.12, 9.407, 24.633], [0.381, 10.461, 20.896], [9.936, 3.378, 15.666], [3.616, 6.968, 24.68], [9.255, 9.325, 16.599], [5.383, 1.928, 20.282], [5.22, 10.306, 20.537], [3.953, 9.618, 17.23], [4.897, 3.911, 20.057], [0.113, 1.713, 24.681], [3.615, 5.524, 23.155], [8.866, 6.638, 22.869], [2.069, 9.159, 20.541], [8.597, 4.072, 20.352], [8.864, 1.391, 22.868], [1.882, 5.282, 20.526], [3.131, 1.013, 16.842], [3.619, 9.41, 24.631], [0.118, 6.965, 24.684], [7.882, 0.558, 18.439], [8.983, 0.21, 20.285], [5.372, 9.358, 22.675], [5.365, 1.387, 22.871], [6.988, 5.531, 21.012], [8.868, 8.111, 24.258], [7.114, 5.523, 23.158], [6.923, 3.58, 19.172], [5.783, 5.058, 16.574], [3.614, 0.274, 23.154], [7.104, 4.156, 24.634], [1.871, 9.359, 22.67], [10.412, 6.476, 16.89], [5.361, 2.862, 24.259], [6.294, 8.137, 19.099], [1.295, 7.403, 20.262], [5.467, 6.936, 20.489], [8.855, 4.11, 22.676], [7.119, 6.964, 24.685], [1.861, 4.109, 22.674], [9.318, 7.618, 15.483], [0.107, 4.156, 24.63], [3.61, 4.159, 24.631], [8.758, 5.829, 14.588], [3.369, 0.357, 21.04], [3.603, 3.262, 12.701], [2.43, 1.508, 12.12], [4.49, 4.677, 14.276], [2.38, 4.62, 16.317], [4.229, 3.628, 16.132], [5.954, 9.373, 14.215], [10.173, 0.962, 16.183], [9.675, 9.551, 9.946], [0.572, 4.064, 17.318], [5.051, 0.177, 18.566], [8.063, 8.415, 13.98], [7.613, 3.38, 14.254], [7.925, 4.629, 16.335], [5.985, 1.093, 13.988], [7.149, 0.02, 21.07], [9.07, 8.792, 19.336], [2.628, 1.632, 18.999], [9.585, 4.143, 13.604], [1.997, 6.674, 16.198], [1.449, 5.47, 18.683], [6.458, 2.375, 16.336], [8.74, 7.384, 12.306], [4.856, 6.381, 12.41], [5.523, 7.124, 14.961], [1.959, 8.947, 13.449], [10.127, 6.75, 19.007], [3.03, 6.929, 14.355], [0.686, 1.495, 10.029], [10.372, 5.246, 20.936]]}, "run_times": ["melt and quench of 2 cells with the learned potential PET-MAD, 64 runs (174 atoms): 2,977 to 5,186 s each on 4 vCPUs (AMD EPYC, Intel Xeon).", "r²SCAN relaxation in VASP, 128 runs (174 atoms): 2,202 to 7,858 s each on 16 vCPUs (AMD EPYC, Intel Xeon).", "HSE06 single point in VASP, 4 runs (174 atoms): 1,638 to 2,605 s each on 16 vCPUs (AMD EPYC, Intel Xeon)."]}